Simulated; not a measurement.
{"series": "H going under Al₃Sc(111)", "what_changes": "the coverage", "about": "These values are gathered from the members' own records, and the series may have further members that aren't given here. A pair of members is compared in the methods that have both. The methods disagree on it if two put it in opposite orders, each by more than any stated margin, and it's otherwise too close to tell if one is within that margin. Signs are counted likewise. A percentage is null where the mean size is within the margin. Agreement between methods doesn't show that they're right.", "quantities": [{"quantity": "the shallow state's energy over that on the face, in eV", "methods_and_checks": ["Plane-wave PAW DFT in VASP 6.6.1, with its usual datasets at 450 eV. rev-vdW-DF2 made the structures, from the proposals of the learned potential PET-MAD. RPBE, BEEF-vdW and r²SCAN+rVV10 are single points on those, with all lengths scaled to each one's own lattice. The face is an ideal one, in a small cell with no other defect, and energies are electronic unless they say otherwise. The shallow zone is the first 2 to 3 Å under the face, and the deep one the next as many. The values are for one atom going under, while any others stay on the face. Our check against measurements, mostly quoted ones, had only lone atoms in pure metals, with no halogen and only two on a lattice site. It added the interstitials' zero-point energies. For the deepest H's energy against the enthalpy of solution in the bulk, in 14 cases (H), rev-vdW-DF2 was off by a mean 0.11 eV (24% of their mean size), and by 21% in the changes between them, which met our mark. The first figure is 42% in RPBE, 52% in BEEF-vdW and 23% in r²SCAN+rVV10. For the face's state against the deepest, beside the enthalpy of segregation, in 15 cases (C, S, Si and H), rev-vdW-DF2 was off by a mean 0.29 eV (23% of their mean size), and by 56% in the changes between them, which missed our mark. The first figure is 25% in RPBE, 25% in BEEF-vdW and 30% in r²SCAN+rVV10. Those on a lattice site were off by 0.70 eV (50%) and 0.75 eV (79%), against measurements that we had marked beforehand as weak. For the barriers against measured ones, most of which are of diffusion in the bulk and were set beside the inner hop's, in 15 cases (C, H, N and O), rev-vdW-DF2 was off by a mean 0.24 eV (18% of their mean size), and by 34% in the changes between them, which missed our mark. The first figure is 17% in RPBE, 19% in BEEF-vdW and 19% in r²SCAN+rVV10."], "members": [{"member": "1.1 on each nm²", "rev-vdW-DF2": 0.6, "RPBE": 0.66, "BEEF-vdW": 0.7, "r²SCAN+rVV10": 0.72}, {"member": "10.3 on each nm²", "rev-vdW-DF2": 0.18, "RPBE": 0.18, "BEEF-vdW": 0.24, "r²SCAN+rVV10": 0.22}], "agreement": {"margin": 0.05, "all methods": {"on_each_member's_sign": {"agree": 2, "disagree": 0}, "on_each_pair's_order": {"agree": 1, "disagree": 0}}, "RPBE against rev-vdW-DF2": {"on_each_member's_sign": {"agree": 2, "disagree": 0}, "on_each_pair's_order": {"agree": 1, "disagree": 0}, "mean_difference": 0.03, "mean_absolute_difference_as_percent_of_the_mean_size": 7.7, "mean_absolute_difference_in_changes_between_members_as_percent_of_their_mean_size": 14.3}, "BEEF-vdW against rev-vdW-DF2": {"on_each_member's_sign": {"agree": 2, "disagree": 0}, "on_each_pair's_order": {"agree": 1, "disagree": 0}, "mean_difference": 0.08, "mean_absolute_difference_as_percent_of_the_mean_size": 20.5, "mean_absolute_difference_in_changes_between_members_as_percent_of_their_mean_size": 9.5}, "r²SCAN+rVV10 against rev-vdW-DF2": {"on_each_member's_sign": {"agree": 2, "disagree": 0}, "on_each_pair's_order": {"agree": 1, "disagree": 0}, "mean_difference": 0.08, "mean_absolute_difference_as_percent_of_the_mean_size": 20.5, "mean_absolute_difference_in_changes_between_members_as_percent_of_their_mean_size": 19.0}}}, {"quantity": "the deep state's energy over that on the face, in eV", "methods_and_checks": ["Plane-wave PAW DFT in VASP 6.6.1, with its usual datasets at 450 eV. rev-vdW-DF2 made the structures, from the proposals of the learned potential PET-MAD. RPBE, BEEF-vdW and r²SCAN+rVV10 are single points on those, with all lengths scaled to each one's own lattice. The face is an ideal one, in a small cell with no other defect, and energies are electronic unless they say otherwise. The shallow zone is the first 2 to 3 Å under the face, and the deep one the next as many. The values are for one atom going under, while any others stay on the face. Our check against measurements, mostly quoted ones, had only lone atoms in pure metals, with no halogen and only two on a lattice site. It added the interstitials' zero-point energies. For the deepest H's energy against the enthalpy of solution in the bulk, in 14 cases (H), rev-vdW-DF2 was off by a mean 0.11 eV (24% of their mean size), and by 21% in the changes between them, which met our mark. The first figure is 42% in RPBE, 52% in BEEF-vdW and 23% in r²SCAN+rVV10. For the face's state against the deepest, beside the enthalpy of segregation, in 15 cases (C, S, Si and H), rev-vdW-DF2 was off by a mean 0.29 eV (23% of their mean size), and by 56% in the changes between them, which missed our mark. The first figure is 25% in RPBE, 25% in BEEF-vdW and 30% in r²SCAN+rVV10. Those on a lattice site were off by 0.70 eV (50%) and 0.75 eV (79%), against measurements that we had marked beforehand as weak. For the barriers against measured ones, most of which are of diffusion in the bulk and were set beside the inner hop's, in 15 cases (C, H, N and O), rev-vdW-DF2 was off by a mean 0.24 eV (18% of their mean size), and by 34% in the changes between them, which missed our mark. The first figure is 17% in RPBE, 19% in BEEF-vdW and 19% in r²SCAN+rVV10."], "members": [{"member": "1.1 on each nm²", "rev-vdW-DF2": 0.87, "RPBE": 0.89, "BEEF-vdW": 0.96, "r²SCAN+rVV10": 0.98}, {"member": "10.3 on each nm²", "rev-vdW-DF2": 0.67, "RPBE": 0.69, "BEEF-vdW": 0.76, "r²SCAN+rVV10": 0.76}], "agreement": {"margin": 0.05, "all methods": {"on_each_member's_sign": {"agree": 2, "disagree": 0}, "on_each_pair's_order": {"agree": 1, "disagree": 0}}, "RPBE against rev-vdW-DF2": {"on_each_member's_sign": {"agree": 2, "disagree": 0}, "on_each_pair's_order": {"agree": 1, "disagree": 0}, "mean_difference": 0.02, "mean_absolute_difference_as_percent_of_the_mean_size": 2.6, "mean_absolute_difference_in_changes_between_members_as_percent_of_their_mean_size": 0.0}, "BEEF-vdW against rev-vdW-DF2": {"on_each_member's_sign": {"agree": 2, "disagree": 0}, "on_each_pair's_order": {"agree": 1, "disagree": 0}, "mean_difference": 0.09, "mean_absolute_difference_as_percent_of_the_mean_size": 11.7, "mean_absolute_difference_in_changes_between_members_as_percent_of_their_mean_size": 0.0}, "r²SCAN+rVV10 against rev-vdW-DF2": {"on_each_member's_sign": {"agree": 2, "disagree": 0}, "on_each_pair's_order": {"agree": 1, "disagree": 0}, "mean_difference": 0.1, "mean_absolute_difference_as_percent_of_the_mean_size": 13.0, "mean_absolute_difference_in_changes_between_members_as_percent_of_their_mean_size": 10.0}}}, {"quantity": "the barrier from the face to the shallow state, in eV", "methods_and_checks": ["Plane-wave PAW DFT in VASP 6.6.1, with its usual datasets at 450 eV. rev-vdW-DF2 made the structures, from the proposals of the learned potential PET-MAD. RPBE, BEEF-vdW and r²SCAN+rVV10 are single points on those, with all lengths scaled to each one's own lattice. The face is an ideal one, in a small cell with no other defect, and energies are electronic unless they say otherwise. The shallow zone is the first 2 to 3 Å under the face, and the deep one the next as many. The values are for one atom going under, while any others stay on the face. Our check against measurements, mostly quoted ones, had only lone atoms in pure metals, with no halogen and only two on a lattice site. It added the interstitials' zero-point energies. For the deepest H's energy against the enthalpy of solution in the bulk, in 14 cases (H), rev-vdW-DF2 was off by a mean 0.11 eV (24% of their mean size), and by 21% in the changes between them, which met our mark. The first figure is 42% in RPBE, 52% in BEEF-vdW and 23% in r²SCAN+rVV10. For the face's state against the deepest, beside the enthalpy of segregation, in 15 cases (C, S, Si and H), rev-vdW-DF2 was off by a mean 0.29 eV (23% of their mean size), and by 56% in the changes between them, which missed our mark. The first figure is 25% in RPBE, 25% in BEEF-vdW and 30% in r²SCAN+rVV10. Those on a lattice site were off by 0.70 eV (50%) and 0.75 eV (79%), against measurements that we had marked beforehand as weak. For the barriers against measured ones, most of which are of diffusion in the bulk and were set beside the inner hop's, in 15 cases (C, H, N and O), rev-vdW-DF2 was off by a mean 0.24 eV (18% of their mean size), and by 34% in the changes between them, which missed our mark. The first figure is 17% in RPBE, 19% in BEEF-vdW and 19% in r²SCAN+rVV10."], "members": [{"member": "1.1 on each nm²", "rev-vdW-DF2": 0.62, "RPBE": 0.68, "BEEF-vdW": 0.73, "r²SCAN+rVV10": 0.74}, {"member": "10.3 on each nm²", "rev-vdW-DF2": 0.64, "RPBE": 0.58, "BEEF-vdW": 0.62, "r²SCAN+rVV10": 0.73}], "agreement": {"margin": 0.05, "all methods": {"on_each_member's_sign": {"agree": 2, "disagree": 0}, "on_each_pair's_order": {"agree": 0, "disagree": 0, "too_close_to_tell": 1}}, "RPBE against rev-vdW-DF2": {"on_each_member's_sign": {"agree": 2, "disagree": 0}, "on_each_pair's_order": {"agree": 0, "disagree": 0, "too_close_to_tell": 1}, "mean_difference": 0.0, "mean_absolute_difference_as_percent_of_the_mean_size": 9.5, "mean_absolute_difference_in_changes_between_members_as_percent_of_their_mean_size": null}, "BEEF-vdW against rev-vdW-DF2": {"on_each_member's_sign": {"agree": 2, "disagree": 0}, "on_each_pair's_order": {"agree": 0, "disagree": 0, "too_close_to_tell": 1}, "mean_difference": 0.045, "mean_absolute_difference_as_percent_of_the_mean_size": 10.3, "mean_absolute_difference_in_changes_between_members_as_percent_of_their_mean_size": null}, "r²SCAN+rVV10 against rev-vdW-DF2": {"on_each_member's_sign": {"agree": 2, "disagree": 0}, "on_each_pair's_order": {"agree": 0, "disagree": 0, "too_close_to_tell": 1}, "mean_difference": 0.105, "mean_absolute_difference_as_percent_of_the_mean_size": 16.7, "mean_absolute_difference_in_changes_between_members_as_percent_of_their_mean_size": null}}}, {"quantity": "the barrier from the shallow state to the deep state, in eV", "methods_and_checks": ["Plane-wave PAW DFT in VASP 6.6.1, with its usual datasets at 450 eV. rev-vdW-DF2 made the structures, from the proposals of the learned potential PET-MAD. RPBE, BEEF-vdW and r²SCAN+rVV10 are single points on those, with all lengths scaled to each one's own lattice. The face is an ideal one, in a small cell with no other defect, and energies are electronic unless they say otherwise. The shallow zone is the first 2 to 3 Å under the face, and the deep one the next as many. The values are for one atom going under, while any others stay on the face. Our check against measurements, mostly quoted ones, had only lone atoms in pure metals, with no halogen and only two on a lattice site. It added the interstitials' zero-point energies. For the deepest H's energy against the enthalpy of solution in the bulk, in 14 cases (H), rev-vdW-DF2 was off by a mean 0.11 eV (24% of their mean size), and by 21% in the changes between them, which met our mark. The first figure is 42% in RPBE, 52% in BEEF-vdW and 23% in r²SCAN+rVV10. For the face's state against the deepest, beside the enthalpy of segregation, in 15 cases (C, S, Si and H), rev-vdW-DF2 was off by a mean 0.29 eV (23% of their mean size), and by 56% in the changes between them, which missed our mark. The first figure is 25% in RPBE, 25% in BEEF-vdW and 30% in r²SCAN+rVV10. Those on a lattice site were off by 0.70 eV (50%) and 0.75 eV (79%), against measurements that we had marked beforehand as weak. For the barriers against measured ones, most of which are of diffusion in the bulk and were set beside the inner hop's, in 15 cases (C, H, N and O), rev-vdW-DF2 was off by a mean 0.24 eV (18% of their mean size), and by 34% in the changes between them, which missed our mark. The first figure is 17% in RPBE, 19% in BEEF-vdW and 19% in r²SCAN+rVV10."], "members": [{"member": "1.1 on each nm²", "rev-vdW-DF2": 0.37, "RPBE": 0.33, "BEEF-vdW": 0.35, "r²SCAN+rVV10": 0.36}, {"member": "10.3 on each nm²", "rev-vdW-DF2": 0.55, "RPBE": 0.57, "BEEF-vdW": 0.57, "r²SCAN+rVV10": 0.64}], "agreement": {"margin": 0.05, "all methods": {"on_each_member's_sign": {"agree": 2, "disagree": 0}, "on_each_pair's_order": {"agree": 1, "disagree": 0}}, "RPBE against rev-vdW-DF2": {"on_each_member's_sign": {"agree": 2, "disagree": 0}, "on_each_pair's_order": {"agree": 1, "disagree": 0}, "mean_difference": -0.01, "mean_absolute_difference_as_percent_of_the_mean_size": 6.5, "mean_absolute_difference_in_changes_between_members_as_percent_of_their_mean_size": 33.3}, "BEEF-vdW against rev-vdW-DF2": {"on_each_member's_sign": {"agree": 2, "disagree": 0}, "on_each_pair's_order": {"agree": 1, "disagree": 0}, "mean_difference": 0.0, "mean_absolute_difference_as_percent_of_the_mean_size": 4.3, "mean_absolute_difference_in_changes_between_members_as_percent_of_their_mean_size": 22.2}, "r²SCAN+rVV10 against rev-vdW-DF2": {"on_each_member's_sign": {"agree": 2, "disagree": 0}, "on_each_pair's_order": {"agree": 1, "disagree": 0}, "mean_difference": 0.04, "mean_absolute_difference_as_percent_of_the_mean_size": 10.9, "mean_absolute_difference_in_changes_between_members_as_percent_of_their_mean_size": 55.6}}}]}